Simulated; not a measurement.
{"material": "amorphous SiO₂/largely crystalline HfO₂ with an oxide layer of 50% Gd and 50% Sc, at 3.6×10¹⁴ cations/cm²", "family": "thinner and thicker dipole layers between amorphous silica and largely crystalline hafnia", "design": {"dopant": "Gd", "codopant": "Sc", "share": 50, "cations": 4}, "added_cations_1e14_per_cm2": {"Gd": 1.81, "Sc": 1.81}, "method": "Learned potentials made this structure. NEP89 quenched the two films, and PET-MAD relaxed them, and then, with every mass set to 25 u, melted the middle of the stack at 5000 K, held it at 3200 K for 4.5 ps, cooled it to 1400 K in 9 ps and then to 100 K, and relaxed it. r²SCAN in VASP at 420 eV (PAW, Γ point, dipole correction) then relaxed it for up to 12 steps, towards 0.12 eV/Å. Atoms tagged 0 stayed where the potentials put them, and those tagged 2 moved as one body. A threshold shift is the vacuum step of a blank, which is the same stack with a layer of HfO₂, less this stack's. The learned potential is poor for open 4f shells, so it melted Y in place of Gd, and only the DFT relaxation tells the two apart. There Gd is trivalent, with its 4f electrons held in the core, so their levels are left out of the gap. Our DFT code has no PAW file of Eu, Gd or Yb with 4f in the core, so VASP calculated these cells. The undoped ones are our DFT code's. The blank's layer has as many cations as this one. What HSE06 adds to the blank is taken from a blank with eight. No cell was tested for whether bonds still join the silica to the hafnia.", "check_against_measurements": "At this dose the method failed its check. With La, Al and Y, mean shifts from the blank were 0.165 V off, where predicting no shift gives 0.166, though the three came out in the measured order. From the stack with no layer, which wasn't the check's zero, they were 0.05 V off. The measured values were interpolated or scaled from other doses, and the other elements and quantities are unchecked at this one. Measured with Gd alone, in other stacks: about −0.35 V from a cap of unknown dose, though +0.11 V without the gate's silicon overlayer (Caraveo-Frescas et al., Applied Physics Letters, 2012). Measured with Sc alone, in other stacks: −0.05 V for a whole film of its oxide, with fixed charge taken out (Adachi et al., ECS Transactions 11(4), 157, 2007).", "limits": "There is no silicon channel, gate metal or fixed charge, and the layer was put at the interface by hand. The potentials have no explicit long-range electrostatics. PET-MAD's energies favour large dipoles more than r²SCAN's do, so it probably exaggerates differences between layers. The slab's free faces can set its gap. The melt's height is fixed by an assumed volume for each oxide, which the added thickness mostly repeats.", "note": "This is one small glass. Its step scatters from glass to glass by 0.6 to 1.2 V, depending on the layer, so only the mean of many is a prediction. A state's shares are of its weight inside VASP's PAW spheres, and another division would give other shares.", "zero_of_the_shifts": "The blank only adds HfO₂ to HfO₂, which should shift nothing, yet its vacuum step lies 0.21 ± 0.05 V from that of the stack with no layer, for an unknown cause. So the zero of these shifts is unsure by about that much, and those from the blank were mostly more negative than the measured ones. This layer's mean shift is negative from the blank and positive from the stack with no layer, so the calculation doesn't show which way it moves a threshold.", "threshold_shift_of_all_cells_V": {"mean": -0.132, "standard_error": 0.083, "cells": 128, "mean_from_the_stack_with_no_layer": 0.081}, "r2SCAN": {"vacuum_step_hafnia_less_silica_eV": -1.484, "slab_gap_eV": 4.279, "highest_filled_state_shares": {"O": 0.93, "Si": 0.01, "Hf": 0.02, "Gd": 0.02, "Sc": 0.02}, "lowest_empty_state_shares": {"O": 0.14, "Si": 0.0, "Hf": 0.85, "Gd": 0.0, "Sc": 0.0}, "threshold_shift_V": -0.435, "largest_force_left_eV_per_angstrom": 0.202, "dopants": {"Gd": {"effective_coordination_number": 5.67, "oxygen_bond_angstrom": 2.329, "share_of_its_oxygens_on_Si": 0.6, "share_of_its_oxygens_on_Hf": 0.5}, "Sc": {"effective_coordination_number": 4.8, "oxygen_bond_angstrom": 2.084, "share_of_its_oxygens_on_Si": 0.33, "share_of_its_oxygens_on_Hf": 0.75}}, "Si_O_Si_bridges": 42, "oxygens_on_one_Si": 12, "O_O_bonds": 0}, "structure_from_the_learned_potentials": {"cell_angstrom": [10.5, 10.5, 28.0], "elements": "O O O O O O O O Si O Si O O O Si O Si O O Si O Si O O Si Si Si O O O Si O O O Si O Si O O O Si O O O O O O O O Si Si Si Si O Si O O O O Si O O Si O Si O Si O O O Si Si Hf O O Hf Hf O O O O Hf O O O O O Hf O Hf O O O O Hf O O Hf O Hf O Hf O O O O O O Hf O O O O Hf Hf Hf O Hf O O Hf O O O Hf O Hf O O O Hf Hf O O Hf O Hf O O O Hf O Hf O O O O O Gd Sc Sc O Gd O", "tags": "0010101011011011001010000001111001010101011010001010001011110011101010112121222212122121111211212112121222112222121121221121221221221121111212111111111111", "positions_angstrom": [[5.346, 7.885, 5.588], [6.791, 5.822, 5.989], [6.607, 8.784, 9.647], [0.037, 2.566, 6.804], [6.131, 5.82, 12.527], [3.437, 4.273, 8.223], [8.616, 7.954, 13.664], [1.665, 0.792, 5.836], [0.226, 4.046, 18.044], [8.576, 0.064, 10.355], [1.586, 2.216, 6.598], [7.432, 4.981, 10.211], [2.516, 0.053, 13.113], [2.336, 8.826, 7.335], [7.196, 10.361, 9.503], [2.708, 6.547, 11.617], [7.77, 0.373, 6.437], [4.191, 5.452, 5.965], [6.034, 3.259, 11.526], [1.474, 7.513, 7.811], [8.02, 4.212, 12.909], [8.383, 5.905, 6.258], [7.542, 0.557, 8.033], [5.347, 9.317, 7.785], [9.937, 8.491, 6.048], [5.214, 8.133, 8.899], [2.143, 9.734, 5.974], [9.841, 2.469, 10.876], [10.002, 5.481, 17.781], [1.787, 8.978, 11.214], [1.237, 9.82, 12.47], [5.153, 6.782, 7.984], [8.458, 3.424, 8.124], [2.655, 5.587, 13.853], [2.932, 2.97, 9.038], [4.672, 9.034, 12.751], [5.375, 6.476, 6.387], [0.076, 0.275, 12.004], [8.534, 5.994, 7.884], [4.012, 8.119, 9.957], [9.028, 3.075, 6.626], [8.246, 1.348, 12.657], [9.959, 4.822, 9.781], [8.937, 9.77, 6.138], [0.943, 4.382, 12.025], [9.098, 7.178, 5.512], [3.725, 9.862, 5.532], [1.899, 6.135, 7.031], [0.755, 8.943, 13.787], [8.52, 4.809, 8.994], [4.173, 10.488, 13.142], [2.922, 4.879, 6.792], [5.168, 9.394, 6.156], [10.449, 7.977, 7.503], [10.192, 7.668, 13.906], [0.84, 8.941, 5.269], [6.127, 0.876, 10.166], [1.635, 3.356, 9.877], [0.304, 6.654, 12.804], [1.631, 5.706, 12.66], [6.382, 10.398, 5.723], [2.355, 1.893, 7.985], [2.548, 7.739, 10.538], [4.075, 2.401, 9.988], [9.264, 1.06, 11.458], [8.192, 1.866, 5.929], [5.267, 1.953, 10.973], [2.261, 3.598, 6.0], [1.623, 7.197, 9.359], [8.988, 4.465, 5.774], [0.307, 3.755, 10.668], [6.914, 4.619, 11.745], [3.951, 2.402, 22.306], [6.556, 9.456, 16.845], [2.662, 4.155, 22.676], [4.966, 7.931, 16.654], [1.286, 4.154, 21.206], [0.163, 9.404, 20.909], [7.943, 5.897, 20.715], [7.938, 9.399, 20.714], [9.168, 7.855, 18.125], [3.948, 9.402, 22.306], [4.711, 1.247, 12.311], [5.416, 5.903, 20.908], [5.102, 7.652, 22.727], [1.949, 5.975, 17.089], [2.69, 9.402, 20.723], [5.695, 4.165, 17.104], [1.476, 4.248, 19.115], [7.586, 2.493, 14.182], [9.111, 2.471, 15.364], [7.908, 7.651, 22.667], [9.158, 9.947, 15.698], [4.12, 2.274, 16.967], [1.285, 7.655, 21.207], [7.318, 5.577, 16.817], [2.657, 0.652, 22.677], [2.607, 9.313, 18.594], [1.474, 7.624, 19.116], [3.953, 5.902, 22.304], [4.021, 7.812, 18.552], [6.537, 4.154, 21.201], [6.317, 3.943, 15.073], [10.348, 7.655, 22.731], [5.104, 4.153, 22.728], [2.66, 7.655, 22.679], [6.694, 2.268, 17.058], [4.052, 4.107, 18.644], [9.196, 9.402, 22.298], [2.693, 5.906, 20.722], [0.166, 2.404, 20.91], [5.412, 9.404, 20.911], [6.84, 4.191, 18.954], [9.198, 2.403, 22.299], [5.371, 0.782, 16.388], [10.117, 1.061, 16.314], [5.099, 0.653, 22.73], [2.699, 2.555, 18.369], [7.906, 0.655, 22.663], [10.346, 0.653, 22.727], [0.469, 7.271, 17.184], [1.324, 0.847, 15.526], [7.909, 4.155, 22.676], [6.82, 7.618, 19.027], [6.529, 0.654, 21.198], [7.94, 2.411, 20.715], [7.859, 9.404, 18.494], [0.169, 5.905, 20.914], [10.351, 4.152, 22.729], [3.954, 9.938, 17.144], [1.283, 0.654, 21.205], [9.198, 5.901, 22.301], [6.212, 7.54, 14.993], [4.7, 5.939, 17.004], [6.532, 7.654, 21.197], [1.39, 9.067, 16.985], [3.17, 5.947, 18.572], [1.958, 0.732, 18.976], [6.667, 0.538, 19.128], [2.691, 2.4, 20.724], [8.086, 6.048, 18.546], [5.414, 2.404, 20.91], [7.85, 2.186, 18.661], [1.017, 2.926, 17.155], [3.584, 8.029, 15.288], [4.256, 0.299, 14.752], [10.211, 6.967, 15.356], [6.716, 0.748, 14.805], [4.378, 6.968, 13.461], [2.456, 9.825, 15.365], [7.566, 9.35, 14.838], [9.448, 3.299, 18.618], [7.524, 5.859, 14.533], [9.093, 0.591, 18.153]]}, "structure_after_r2SCAN": {"cell_angstrom": [10.5, 10.5, 28.0], "elements": "O O O O O O O O Si O Si O O O Si O Si O O Si O Si O O Si Si Si O O O Si O O O Si O Si O O O Si O O O O O O O O Si Si Si Si O Si O O O O Si O O Si O Si O Si O O O Si Si Hf O O Hf Hf O O O O Hf O O O O O Hf O Hf O O O O Hf O O Hf O Hf O Hf O O O O O O Hf O O O O Hf Hf Hf O Hf O O Hf O O O Hf O Hf O O O Hf Hf O O Hf O Hf O O O Hf O Hf O O O O O Gd Sc Sc O Gd O", "tags": "0010101011011011001010000001111001010101011010001010001011110011101010112121222212122121111211212112121222112222121121221121221221221121111212111111111111", "positions_angstrom": [[5.346, 7.885, 5.588], [6.791, 5.822, 5.989], [6.608, 8.761, 9.638], [0.037, 2.566, 6.804], [6.163, 5.756, 12.5], [3.437, 4.273, 8.223], [8.639, 7.901, 13.567], [1.665, 0.792, 5.836], [0.276, 3.908, 17.93], [8.584, 0.006, 10.32], [1.586, 2.216, 6.598], [7.409, 4.95, 10.184], [2.508, 0.029, 13.068], [2.336, 8.826, 7.335], [7.195, 10.334, 9.482], [2.688, 6.454, 11.59], [7.77, 0.373, 6.437], [4.191, 5.452, 5.965], [6.02, 3.209, 11.5], [1.474, 7.513, 7.811], [8.035, 4.122, 12.848], [8.383, 5.905, 6.258], [7.542, 0.557, 8.033], [5.347, 9.317, 7.785], [9.937, 8.491, 6.048], [5.214, 8.133, 8.899], [2.143, 9.734, 5.974], [9.857, 2.389, 10.823], [10.017, 5.342, 17.759], [1.784, 8.911, 11.211], [1.236, 9.77, 12.447], [5.153, 6.782, 7.984], [8.458, 3.424, 8.124], [2.646, 5.481, 13.834], [2.932, 2.97, 9.038], [4.6, 8.941, 12.695], [5.375, 6.476, 6.387], [0.049, 0.2, 12.006], [8.534, 5.994, 7.884], [4.011, 8.078, 9.954], [9.028, 3.075, 6.626], [8.22, 1.281, 12.597], [9.94, 4.797, 9.808], [8.937, 9.77, 6.138], [0.912, 4.285, 12.036], [9.098, 7.178, 5.512], [3.725, 9.862, 5.532], [1.899, 6.135, 7.031], [0.799, 8.858, 13.76], [8.52, 4.809, 8.994], [4.161, 10.412, 13.096], [2.922, 4.879, 6.792], [5.168, 9.394, 6.156], [10.449, 7.977, 7.503], [10.201, 7.608, 13.862], [0.84, 8.941, 5.269], [6.12, 0.846, 10.133], [1.629, 3.372, 9.854], [0.309, 6.572, 12.785], [1.623, 5.607, 12.643], [6.382, 10.398, 5.723], [2.355, 1.893, 7.985], [2.553, 7.676, 10.54], [4.052, 2.369, 9.992], [9.263, 0.997, 11.42], [8.192, 1.866, 5.929], [5.254, 1.903, 10.953], [2.261, 3.598, 6.0], [1.62, 7.174, 9.35], [8.988, 4.465, 5.774], [0.292, 3.703, 10.655], [6.917, 4.553, 11.707], [4.026, 2.238, 22.203], [6.624, 9.341, 16.765], [2.737, 3.991, 22.573], [5.028, 7.812, 16.626], [1.36, 3.99, 21.103], [0.238, 9.24, 20.807], [8.018, 5.733, 20.613], [8.012, 9.235, 20.612], [9.195, 7.722, 18.039], [4.022, 9.238, 22.204], [4.729, 1.168, 12.287], [5.491, 5.739, 20.806], [5.176, 7.488, 22.624], [1.942, 5.787, 17.016], [2.764, 9.238, 20.621], [5.749, 4.062, 17.023], [1.503, 4.073, 19.031], [7.582, 2.415, 14.122], [9.121, 2.407, 15.273], [7.982, 7.487, 22.565], [9.201, 9.909, 15.506], [4.085, 2.05, 16.893], [1.359, 7.491, 21.105], [7.344, 5.46, 16.756], [2.731, 0.488, 22.575], [2.644, 9.157, 18.503], [1.506, 7.461, 19.03], [4.028, 5.738, 22.201], [4.032, 7.646, 18.482], [6.611, 3.99, 21.098], [6.327, 3.846, 15.017], [10.423, 7.491, 22.628], [5.178, 3.989, 22.626], [2.734, 7.491, 22.577], [6.675, 2.154, 17.008], [4.08, 3.945, 18.503], [9.271, 9.238, 22.196], [2.768, 5.742, 20.62], [0.24, 2.241, 20.807], [5.487, 9.241, 20.808], [6.91, 4.052, 18.875], [9.273, 2.24, 22.197], [5.387, 0.647, 16.333], [10.118, 0.988, 16.22], [5.174, 0.49, 22.628], [2.72, 2.386, 18.259], [7.981, 0.491, 22.561], [10.421, 0.489, 22.625], [0.497, 7.118, 17.139], [1.349, 0.704, 15.529], [7.984, 3.992, 22.574], [6.852, 7.48, 18.936], [6.604, 0.49, 21.096], [8.014, 2.247, 20.613], [7.895, 9.265, 18.409], [0.243, 5.741, 20.812], [10.425, 3.988, 22.627], [4.029, 9.776, 17.124], [1.357, 0.49, 21.103], [9.272, 5.737, 22.199], [6.244, 7.449, 14.941], [4.742, 5.816, 16.949], [6.607, 7.49, 21.095], [1.437, 8.883, 16.908], [3.204, 5.784, 18.466], [1.974, 0.568, 18.891], [6.721, 0.391, 19.045], [2.766, 2.236, 20.621], [8.116, 5.926, 18.474], [5.488, 2.241, 20.808], [7.875, 2.047, 18.566], [1.086, 2.82, 17.022], [3.625, 7.891, 15.298], [4.273, 0.154, 14.713], [10.186, 6.905, 15.315], [6.714, 0.69, 14.752], [4.389, 6.853, 13.443], [2.466, 9.68, 15.293], [7.568, 9.294, 14.722], [9.516, 3.07, 18.433], [7.615, 5.791, 14.477], [9.083, 0.433, 18.005]]}, "run_times": ["melt and quench of 2 cells with the learned potential PET-MAD, 64 runs (154 atoms): 2,725 to 5,747 s each on 4 vCPUs (AMD EPYC, Intel Xeon).", "r²SCAN relaxation in VASP, 128 runs (154 atoms): 889 to 4,118 s each on 16 vCPUs (AMD EPYC, Intel Xeon).", "HSE06 single point in VASP, 4 runs (154 atoms): 1,072 to 1,148 s each on 16 vCPUs (AMD EPYC, Intel Xeon)."]}